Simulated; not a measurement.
{"formula": "LuNb6Cl18", "space_group": "R-3", "property": "surface energy and band edges", "of": {"face": "(1 0 -1 4)", "termination": "Cl, with Cl at 0.97 Å, Cl at 1.25 Å, Cl at 1.40 Å, Nb at 1.61 Å and Cl at 1.98 Å beneath it as cut"}, "method": {"name": "r²SCAN+rVV10 on a slab, with HSE06 for the band edges that are marked so", "program": "dft", "known_error": "Magnets with a gap are untested, and on ten faces of other crystals ionisation energies were on average 0.8 eV too low in r²SCAN and 0.4 eV off in HSE06, and up to 1.7 and 1.1 too low."}, "notes": ["The slab was started in the crystal's magnetic order, and no other was tried at the face.", "The band edges given are the crystal's own.", "The surface stress is rough: in our test on one face of a metal, it went from 0.8 to 1.9 N/m with the mesh and the thickness.", "The cut isn't flat, but goes round some atoms.", "The cut breaks 3.2 Nb–Cl (2.63 Å) bonds per nm², for the two new faces together.", "The slab's atoms weren't shaken in DFT, so any distortion that orders the orbitals at the face may have been missed. In our tests with a U on six faces whose ions have a choice of orbitals, shaking lowered two surface energies, by 12 and 23%.", "The slab is bare and stoichiometric. A learned potential (PET-OMat) chose its cut and starting positions, from which r²SCAN+rVV10 relaxed it, with its middle held. A reconstruction may have been missed.", "The remaining notes are on the crystal's structure and ground state.", "r²SCAN+rVV10 can choose the wrong magnetic order, or give one to a crystal that really has none."], "caution": "Some of these results are doubtful; see the notes after them.", "values": {"surface_energy_J_per_m2": 0.4, "ionisation_energy_eV": 5.81, "electron_affinity_eV": 5.58, "ionisation_energy_hse06_eV": 6.03, "electron_affinity_hse06_eV": 5.39, "work_function_eV": 5.7, "gap_at_face_eV": 0.0, "tensile_surface_stress_averaged_over_directions_N_per_m": 0.1, "outer_atoms_move_out_from_slab_middle_A": {"Cl": -0.01}}, "structure": {"cell": {"a": 9.215, "c": 25.175}, "sites": [["Lu", "3a", 0, 0, 0], ["Nb", "18f", 0.0421, 0.202, 0.5479], ["Cl", "18f", 0.0338, 0.2452, 0.9411], ["Cl", "18f", 0.0484, 0.2341, 0.3892], ["Cl", "18f", 0.0533, 0.2462, 0.1674]], "relaxed_in": "r²SCAN+rVV10", "starting_structure": "a calculated one from the Materials Project", "slab": {"atoms": 125, "thickness_A": 24.7, "surface_cell": {"a": 9.21, "b": 13.55, "gamma": 90.0}}}, "ground_state": {"method": "r²SCAN+rVV10", "program": "dft", "energy_above_hull_meV_per_atom": 0, "magnetic_order": "ferromagnetic", "kind_of_order_is_decided_in_this_method": false}, "notes_on_the_results": {"notes": ["The slab has next to no gap. That may be because its faces have states of their own, but also because its d or f electrons have filled other orbitals than in the crystal, so all its values are doubtful.", "HSE06 was run on a mesh that is coarse for a slab with no gap, so its band edges are less sure.", "The remaining notes are on the crystal's structure and ground state.", "In r²SCAN+rVV10, a gap as narrow as this crystal's is often half the real one, or less."]}, "run_times": {"this_property": ["The learned potential PET-OMat, first guess at the structure, which DFT may not use (25 atoms): 9 s on 4 vCPUs (AMD EPYC).", "The learned potential PET-OMat, screening and relaxations of candidate slabs, 5 runs: from 60 s (at most 96 atoms, 1 face) to 13 min (at most 200 atoms, 7 faces) on 16 vCPUs (AMD EPYC), summing to 22 min.", "r²SCAN+rVV10 relaxation in a fixed cell, 10 runs (spin-polarised, cell with vacuum): from 66 s (50 atoms, 9 k-points, 5 steps) to 12 min (75 atoms, 16 k-points, 6 steps) on 16 vCPUs (AMD EPYC), summing to 49 min.", "r²SCAN+rVV10 single point, 19 runs: from 27 s (50 atoms, 4 k-points, spin-polarised, cell with vacuum) to 15 min (75 atoms, 36 k-points, spin-polarised, cell with vacuum) on 16 vCPUs (AMD EPYC), summing to 66 min.", "r²SCAN+rVV10 single point (125 atoms, 24 k-points, spin-polarised, cell with vacuum): 7.0 min on 32 vCPUs (Intel Xeon).", "r²SCAN+rVV10 single point with band energies, 4 runs (spin-polarised): from 10 s (25 atoms, 16 k-points, bands at 1 k-point) to 19 min (75 atoms, 36 k-points, bands at 14 k-points, cell with vacuum) on 16 vCPUs (AMD EPYC), summing to 22 min.", "r²SCAN+rVV10 single point with band energies (125 atoms, 24 k-points, bands at 14 k-points, spin-polarised, cell with vacuum): 8.0 min on 32 vCPUs (Intel Xeon).", "HSE06 single point with band energies (25 atoms, 16 k-points, bands at 3 k-points, spin-polarised): 2.0 min on 16 vCPUs (AMD EPYC).", "PBEsol+U single point (25 atoms, 9 k-points, spin-polarised): 22 s on 4 vCPUs (AMD EPYC).", "HSE06 single point (25 atoms, 16 k-points, spin-polarised): 5.0 min on 16 vCPUs (AMD EPYC).", "HSE06 single point, 2 runs (50 atoms, cell with vacuum): 3.8 min (9 k-points) and 4.9 min (4 k-points, spin-polarised) on 16 vCPUs (AMD EPYC).", "HSE06 single point (75 atoms, 6 k-points, spin-polarised, cell with vacuum): 12 min on 32 vCPUs (Intel Xeon).", "Together these used 61 vCPU-hours.", "These runs were for 4 cuts of its faces together."]}}